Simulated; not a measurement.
{"formula": "Sr2PbSe3", "space_group": "Immm", "property": "effective masses", "method": {"name": "r²SCAN+rVV10 without spin–orbit coupling or phonons, as the bare bands' conductivity masses, averaged over each edge's carriers at 300 K", "program": "The DFT code and BoltzTraP2 26.3.1", "known_error": "Without spin–orbit coupling, masses in compounds of Tl, Pb, Bi, Po or At can be far off, and in our tests on two lead chalcogenides were about four times the measured ones or more."}, "notes": ["A carrier's mass is the harmonic mean over directions.", "The distance to the next band is the least at one k-point, among the states within 0.1 eV of the edge.", "Spin–orbit coupling on its heavy atoms can change the masses markedly.", "Coordinates of k are in the reciprocal axes of the conventional cell.", "The remaining notes are on the crystal's structure and ground state.", "The gap in r²SCAN+rVV10 is typically 20 to 30% too narrow, by our tests.", "With spin–orbit coupling a gap in r²SCAN+rVV10 is usually too narrow, so it needn't be nearer the real one than the gap without."], "structure": {"cell": {"a": 4.393, "b": 6.203, "c": 13.21}, "sites": [["Sr", "4i", 0, 0, 0.3344], ["Pb", "2a", 0, 0, 0], ["Se", "2d", 0.5, 0, 0.5], ["Se", "4j", 0.5, 0, 0.1669]], "relaxed_in": "r²SCAN+rVV10", "starting_structure": "a calculated one from the Alexandria database"}, "values": {"electron_mass_mₑ": 0.23, "electron_masses_by_direction_mₑ": {"along b": 0.081, "along a": 1.6, "along c": 3.7}, "electron_density_of_states_mass_mₑ": 0.98, "effective_density_of_conduction_states_at_300_K_per_cm3": 2.4e+19, "conduction_bottom_at": "zone-boundary point k = (0.5, 0.5, 0)", "distance_to_the_next_conduction_band_eV": 0.97, "hole_mass_mₑ": 0.47, "hole_masses_by_direction_mₑ": {"along b": 0.17, "along c": 3.3, "along a": 9.2}, "hole_density_of_states_mass_mₑ": 2.4, "effective_density_of_valence_states_at_300_K_per_cm3": 9.4e+19, "valence_top_at": "zone-boundary point k = (0, 0.5, 0.5)", "distance_to_the_next_valence_band_eV": 0.65}, "ground_state": {"method": "r²SCAN+rVV10", "program": "dft", "energy_above_hull_meV_per_atom": 8, "magnetic_order": "none"}, "run_times": {"this_property": ["r²SCAN+rVV10 single point with band energies (6 atoms, 48 k-points, bands at 65 k-points): 15 s on 4 vCPUs (Intel Xeon).", "r²SCAN+rVV10 single point with band energies, 5 runs (6 atoms, 48 k-points): from 7 s (bands at 257 k-points) to 14 s (bands at 262 k-points) on 16 vCPUs, summing to 50 s.", "BoltzTraP2, band interpolation and Boltzmann transport (6 atoms, 3 bands, 818 irreducible k-points): 34 s on 4 vCPUs (AMD EPYC).", "Together these used 17 vCPU-minutes."]}}